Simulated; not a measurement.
{"formula": "Ga2Se5", "space_group": "C2/m", "property": "point defect", "of": {"defect": "Se vacancy", "site": ["Se", "4i", 0.4145, 0, 0.115]}, "method": {"name": "DD-RSH-CAM supercell at one k-point, with the atoms held where r²SCAN+rVV10 left them after a search in PBEsol, and corrected for its size", "program": "VASP 6.6.1, with our DFT code for the band gap and the permittivities, and pydefect 0.10.1 for the correction", "known_error": "Seven anion vacancies' levels were 0.2 eV from measured ones on average."}, "notes": ["Only the nearest neighbours are listed, so longer bonds may be left out.", "The remaining notes are on the crystal's structure and ground state.", "The gap in r²SCAN+rVV10 is typically 20 to 30% too narrow, by our tests."], "caution": "Some of these results are doubtful; see the notes after them.", "structure": {"cell": {"a": 12.459, "b": 3.781, "c": 9.109, "beta": 125.78}, "sites": [["Ga", "4i", 0.3789, 0, 0.6026], ["Se", "2a", 0, 0, 0], ["Se", "4i", 0.1797, 0, 0.6031], ["Se", "4i", 0.4145, 0, 0.115]], "relaxed_in": "r²SCAN+rVV10", "starting_structure": "a calculated one from the Open Quantum Materials Database"}, "values": {"host_band_gap_eV": 2.03, "stable_charges": null, "transition_levels": [{"charges": "+1/-1", "above_valence_band_eV": null, "below_conduction_band_eV": null}, {"charges": "-1/-2", "above_valence_band_eV": 1.92, "below_conduction_band_eV": 0.1}]}, "ground_state": {"method": "r²SCAN+rVV10", "program": "our DFT code", "energy_above_hull_meV_per_atom": 33, "magnetic_order": "none"}, "notes_on_the_results": {"notes": ["By its imaginary polar vibration the perfect crystal would distort at 0 K, and these numbers are for the undistorted form.", "Charges from +2 to −2 were calculated, in a supercell of 56 atoms whose images lie 11.8 Å apart. There, at one mean-value k-point, away from Γ, VASP relaxed 17 defect structures with PBEsol, and then, with r²SCAN+rVV10, the best at each charge that the defect held. A relaxation stops, often at its first step in the second functional, once it is predicted to gain under 4 meV more in the first or 8 meV in the second, and that gain is counted. One that runs out of steps may have up to 50 meV left. The size correction (after Kumagai and Oba) uses a static permittivity taken as 7 to over 200 by axis. In our DFT code's perturbation theory with r²SCAN a polar vibration is imaginary, at 71i cm⁻¹, so the crystal has no static permittivity of its own, and that vibration is taken as real and very soft. Of three sites it is on the one that is lowest at a charge of 0, by 0.68 and 1.37 eV in PBEsol. Its other charges were started only there, and on another site its levels may differ.", "VASP then ran DD-RSH-CAM on five of the defect's structures and on the perfect cell, with the atoms held. Those are the states that were stable in r²SCAN or might become so, and the hybrid hasn't tested any other charge. The valence-band top is the perfect cell's highest level, moved by r²SCAN's step from its k-point to the true top, and the gap of 2.0 eV is DD-RSH-CAM's by our DFT code. DD-RSH-CAM's share of exact exchange falls from 100% at short range to 11% at long range, which is the inverse of the crystal's electronic permittivity, and is half way between at 0.4 Å.", "At a charge of 0 it was run only without spin, between two states that have spin. So a lower state there may have been missed, and the level that skips it isn't settled.", "As the Fermi level rises through the gap, the defect's charge seems to go from +1 to −1, then −2. (+1/−1) isn't settled, and came out 0.99 eV above the valence-band top and 1.04 eV below the conduction-band bottom. It takes more than one electron at once (negative U), and there the charge 0 lies 0.21 eV higher. (−1/−2) lies 1.92 eV above the valence-band top and 0.10 eV below the conduction-band bottom.", "Counting from the valence-band top, the study from r²SCAN+rVV10's energies, in HSE06's gap of 1.9 eV, has (+1/0) at 0.65 eV; (0/−1) at 0.94 eV; (−1/−2) at 1.40 eV. That puts (+1/0) 1.21 eV, (0/−1) 0.92 eV and (−1/−2) 0.46 eV below HSE06's conduction-band bottom.", "At a charge of −1, with one unpaired electron and 83% of the atoms' spin on four Se, one Se atom nearby moves 1.0 Å, to lie between two empty sites, and then has 1 Se at 2.38 Å and 1 Ga at 2.47 Å. At a charge of +1, with one unpaired electron and 82% of the atoms' spin on three Se, one Se atom nearby moves 1.9 Å, to lie between two empty sites, and then has 1 Se at 2.33 Å and 1 Ga at 2.44 Å. At a charge of −2, one Ga atom nearby moves 1.0 Å, and then has 5 Se at 2.47 to 2.98 Å.", "That near the conduction-band bottom, and at so high a charge, (−1/−2) may not lie in the gap at all, given the error of the correction for the cell's size.", "The remaining notes are on the crystal's structure and ground state.", "An estimate puts this formula's other structure higher. It rests on a stored DFT result in our DFT code's r²SCAN+D4, shifted by a fit to the scale of our DFT code's r²SCAN+rVV10. Only the shift depends on a structure that a learned potential relaxed."]}, "run_times": {"this_property": ["Our DFT code, r²SCAN DFPT permittivity and Born charges with their ground state (7 atoms, 108 k-points, further k-points of its own for the field's response): 2.9 min on 16 vCPUs (Intel Xeon).", "Our DFT code, RPA@r²SCAN dielectric matrix at one q-point with its ground state (7 atoms, 3 k-points, 726 empty bands, 150 eV screening cutoff): 10 s on 16 vCPUs (AMD EPYC).", "Our DFT code, DD-RSH-CAM single point (7 atoms, 108 k-points): 79 s on 16 vCPUs (AMD EPYC).", "Our DFT code, DD-RSH-CAM's screened stand-in single point with band energies (7 atoms, 108 k-points, bands at 9 k-points): 2.9 min on 16 vCPUs (Intel Xeon).", "Our DFT code, r²SCAN single point, 2 runs (7 atoms): 4 s (60 k-points) and 11 s (225 k-points) on 4 vCPUs.", "Our DFT code, r²SCAN single point with band energies, 4 runs (7 atoms): from 5 s (60 k-points, bands at 30 k-points) to 13 s (60 k-points, bands at 35 k-points) on 4 vCPUs, summing to 42 s.", "Our DFT code, HSE06 single point with band energies (7 atoms, 108 k-points, bands at 9 k-points): 2.7 min on 16 vCPUs (AMD EPYC).", "Our DFT code, r²SCAN DFPT Γ-point phonons, permittivity and Born charges with their ground state (7 atoms, 108 k-points, further k-points of its own for the field's response): 49 s on 16 vCPUs (AMD EPYC).", "pydefect, finite-size charge corrections, 20 runs: 2 to 5 s each on 4 vCPUs, summing to 69 s.", "Its runs, timed or not, include those on the perfect crystal, and the semilocal search for the defect's structures."]}}